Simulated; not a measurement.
{"formula": "Mg2SiO4", "space_group": "Imma", "property": "self-trapping of a carrier as a small polaron", "of": {"carrier": "electron"}, "method": {"name": "r²SCAN supercell at one k-point, searched from several distortions in PBEsol, with the carrier's self-interaction avoided by taking its energy from an orbital of the distorted, neutral cell and its forces from a run with a twentieth of it, and corrected for the cell's size", "program": "VASP 6.6.1, with our DFT code for the permittivities, and pydefect 0.10.1 for the correction", "known_error": "In 34 cases in oxides and halides, of which only three were free holes, it agreed with measurement on whether a carrier traps itself."}, "notes": ["A starting distortion around a single atom was calculated for Si and Mg, and for no other element.", "Only a few of the crystal's bonds and sites were distorted, so a trap elsewhere isn't ruled out.", "The remaining notes are on the crystal's structure and ground state.", "The measured crystal that matches it was made under high pressure, and may be only metastable at normal pressure.", "A real form can lie above another if it is made at high pressure or temperature. DFT can also misrank two forms, as r²SCAN puts rutile above anatase, and hcp Co above bcc.", "The gap in r²SCAN is typically 20 to 30% too narrow, by our tests."], "values": {"trapping_energy_eV": 0.0}, "structure": {"cell": {"a": 5.7, "b": 11.439, "c": 8.248}, "sites": [["Mg", "4a", 0, 0, 0], ["Mg", "4e", 0, 0.25, 0.0289], ["Mg", "8g", 0.25, 0.6275, 0.25], ["Si", "8h", 0, 0.1198, 0.3831], ["O", "4e", 0, 0.25, 0.2828], ["O", "4e", 0, 0.25, 0.7826], ["O", "8h", 0, 0.0098, 0.2553], ["O", "16j", 0.239, 0.1227, 0.4926]], "relaxed_in": "r²SCAN", "starting_structure": "a measured one from the Crystallography Open Database"}, "ground_state": {"method": "r²SCAN", "program": "our DFT code", "energy_above_hull_meV_per_atom": 38, "magnetic_order": "none"}, "notes_on_the_results": {"notes": ["The supercell has 112 atoms, and its images lie 10.0 Å apart. In that cell, at one mean-value k-point, away from Γ, VASP relaxed five starting distortions with PBEsol, in which none bound the electron, and then the likeliest that hadn't stayed localised with r²SCAN. In r²SCAN, at that k-point, the undistorted cell's lowest empty orbital is 61% on O, 20% on Mg and 19% on Si, counting only what lies within spheres about the atoms, which would miss much of it if it is s-like.", "No self-trapped electron was found. Held on and around one Si (one with 4 O neighbours), it costs 0.3 eV more than a free one in PBEsol. From the likeliest other starting structure it spread too far to count as localised in both functionals, even when the forces that it exerts on the atoms were artificially increased. So the trapping energy is given as 0. A large polaron, wider than the cell, isn't ruled out.", "The remaining notes are on the crystal's structure and ground state.", "The crystal lies 38 meV per atom above another structure of this formula, a measured one (COD 9014297) in space group Pnma."]}, "run_times": {"this_property": ["Our DFT code, r²SCAN single point (28 atoms, 32 k-points): 9 s on 4 vCPUs (Intel Xeon 6975P-C).", "Our DFT code, r²SCAN DFPT Γ-point phonons, permittivity and Born charges with their ground state (28 atoms, 32 k-points, further k-points of its own for the field's response): 82 s on 4 vCPUs (AMD EPYC 9R05).", "pydefect, finite-size charge corrections, 2 runs: 3 s each on 4 vCPUs (Intel Xeon)."]}}